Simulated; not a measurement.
{"formula": "Co2Se3S", "space_group": "C2/m", "property": "band gap", "method": {"name": "HSE06, without phonons or spin–orbit coupling", "program": "dft", "known_error": "In our tests HSE06 closed several narrow gaps, of up to 0.3 eV, and an optical one of 0.75 eV. A zero can also be false where the real crystal has a lower symmetry."}, "notes": ["The calculation keeps the crystal's symmetry, so it could miss a gap that needs orbitals or charges to order, or atoms to pair."], "values": {"band_gap_eV": 0.0}, "structure": {"cell": {"a": 11.772, "b": 3.403, "c": 11.79, "beta": 119.81}, "sites": [["Co", "4i", 0.2477, 0, 0.3693], ["Co", "4i", 0.2474, 0, 0.8669], ["Se", "4i", 0.1278, 0, 0.4829], ["Se", "4i", 0.13, 0, 0.9809], ["Se", "4i", 0.3819, 0, 0.7727], ["S", "4i", 0.3606, 0, 0.2651]], "relaxed_in": "r²SCAN+rVV10", "starting_structure": "a calculated one from the Alexandria database"}, "ground_state": {"method": "r²SCAN+rVV10", "program": "dft", "energy_above_hull_meV_per_atom": 76, "band_gap_eV": 0.0, "magnetic_order": "none"}, "run_times": {"this_property": ["HSE06 single point with band energies (12 atoms, 100 k-points, bands at 9 k-points): 50 s on 16 vCPUs (AMD EPYC).", "HSE06 single point (12 atoms, 100 k-points): 28 s on 16 vCPUs (AMD EPYC).", "Together these used 21 vCPU-minutes."]}}